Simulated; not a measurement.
{"formula": "C13H19AlCl2N2", "space_group": "C2/c", "property": "refractive index and optical absorption", "method": {"name": "r²SCAN+rVV10 by independent particles, moved to HSE06's gap, without excitons, local fields, phonons or spin–orbit coupling", "program": "dft", "known_error": "In our tests on three crystals of molecules or rare-gas atoms the refractive index was 6 to 9% too high, partly because their relaxed cells are denser than the measured ones."}, "notes": ["Local fields, which are strong in a molecule or a molecular ion, would lower the index most along its bonds, and can halve the birefringence.", "The onsets rest on HSE06's gap, which is too narrow in such crystals, and leave out excitons, which lower a real edge and so take back much of that error, or reverse it. In our two tests, that gap lay 0.3 and 0.4 eV above the measured edge of absorption.", "Coordinates of k are in the reciprocal axes of the conventional cell.", "The remaining notes are on the crystal's structure and ground state.", "In a crystal of molecules, the gap in r²SCAN+rVV10 was typically 35 to 45% narrower than by G₀W₀ in our tests."], "structure": {"cell": {"a": 13.049, "b": 10.959, "c": 11.649, "beta": 113.5}, "sites": [["N", "8f", 0.067, 0.0102, 0.2148], ["H", "4e", 0, 0.5656, 0.25], ["H", "8f", 0.0425, 0.4532, 0.4475], ["H", "8f", 0.0398, 0.2275, 0.4476], ["H", "8f", 0.1209, 0.0351, 0.5226], ["H", "8f", 0.1485, 0.146, 0.1577], ["H", "8f", 0.1621, 0.3983, 0.6835], ["H", "8f", 0.2133, 0.1209, 0.6526], ["H", "8f", 0.2149, 0.4762, 0.1276], ["H", "8f", 0.2436, 0.1268, 0.3896], ["H", "8f", 0.2638, 0.0051, 0.0957], ["Al", "4e", 0, 0.8705, 0.25], ["C", "4e", 0, 0.0793, 0.25], ["C", "4e", 0, 0.2136, 0.25], ["C", "4e", 0, 0.4669, 0.25], ["C", "8f", 0.0225, 0.2771, 0.3614], ["C", "8f", 0.0232, 0.4037, 0.3609], ["C", "8f", 0.1665, 0.0554, 0.2004], ["C", "8f", 0.1926, 0.0292, 0.6124], ["C", "8f", 0.2358, 0.4342, 0.6724], ["Cl", "8f", 0.1011, 0.2392, 0.9038]], "relaxed_in": "r²SCAN+rVV10", "starting_structure": "a measured one from the Crystallography Open Database"}, "values": {"refractive_index_at_long_wavelengths": 1.64, "electronic_permittivity": 2.7, "refractive_index_at_589_nm": 1.67, "refractive_index_at_589_nm_by_polarisation": {"nearly perpendicular to the bc plane": 1.6, "at 4° from c": 1.69, "along b": 1.72}, "birefringence_at_long_wavelengths": 0.114, "birefringence_at_589_nm": 0.125, "abbe_number": 33, "onset_of_direct_absorption_at_1_per_μm_eV": 4.66, "onset_above_band_gap_eV": 0.0, "onset_of_direct_absorption_at_10_per_μm_eV": 4.68, "direct_absorption_at_589_nm_per_μm": 0, "efficiency_of_an_ideal_solar_cell_0.5_μm_thick_by_direct_absorption_percent": 0.0}, "ground_state": {"method": "r²SCAN+rVV10", "program": "dft", "energy_above_hull_meV_per_atom": 137, "magnetic_order": "none"}, "notes_on_the_results": {"notes": ["Every transition is moved up by 0.94 eV, which makes the least direct gap 4.66 eV, as in HSE06. That is also its band gap.", "The transition across r²SCAN+rVV10's least direct gap, at a point near k = (0, 0.46, 0), is weak: its Kane energy 2|p|²/m is 0.27 eV, as a mean over polarisations. The first transition at that point whose mean Kane energy is 1 eV or more lies 0.89 eV higher. But absorption is strong just above that gap, so the transition across the least direct gap doesn't describe the edge.", "Some polarisation reaches 1 per μm at 4.66 eV, and each has done so by 5.35 eV. But they don't all reach it at once until 6.19 eV.", "Up to 12 eV, the mean ε₂, smoothed by 0.1 eV, has peaks of 0.94 at 4.8 eV, 3.8 at 5.7 eV, 4.0 at 6.3 eV and 1.0 at 7.0 eV.", "The remaining notes are on the crystal's structure and ground state.", "Its volume ends 6% smaller than in the measured structure from which it began. The calculation leaves out thermal and zero-point expansion."]}, "run_times": {"this_property": ["HSE06 single point with band energies (74 atoms, 9 k-points, bands at 6 k-points): 36 s on 16 vCPUs (AMD EPYC).", "r²SCAN+rVV10 single point with independent-particle optics (74 atoms, 30 k-points, 280 bands, k·p interpolation between the k-points): 72 s on 16 vCPUs (Intel Xeon).", "r²SCAN+rVV10 single point with independent-particle optics (74 atoms, 30 k-points, 1 k-point for the optics, 113 empty bands): 47 s on 16 vCPUs (Intel Xeon).", "Together these used 41 vCPU-minutes."]}}